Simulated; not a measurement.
{"molecule": "Nb(NEt2)", "what": "How (diethylamido)niobium ionises, takes up an electron and breaks into ions, in the gas", "formula": "C4H10NNb", "ligands": {"NEt2": "diethylamido"}, "about": "Each species is calculated as one molecule in vacuum, in its lowest form found. Molecules are chosen to fill series, and some have never been made.", "series": ["The ions of M(NEt2), in the gas", "The ions of NbX, in the gas", "The ions of Nb(NEt2)ₙ, in the gas", "Ions by the loss of NEt2 from M(NEt2), in the gas", "Ions by the loss of X from NbX, in the gas", "Ions by the loss of NEt2 from Nb(NEt2)ₙ, in the gas"], "method": {"program": "PySCF 2.15.1, with density fitting. Our own code converges most of its orbitals, by direct minimisation, moves the atoms, and does some of its sums in a faster order.", "structures": "Relaxed in ωB97X-D3(BJ) and def2-TZVP (def2-SVP on C and H past 12 atoms), with core potentials beyond Kr, and with diffuse s and p functions for an anion. Differences of its forces gave the harmonic vibrations. Hirshfeld's charges and spins rest on spherical, spin-restricted Hartree–Fock atoms in their ground configurations, with fractional fillings.", "search": "A neutral's shapes, conformers and spins were searched with the learned potential OrbMol-v2, and then with DFT. Each ion was relaxed in its likely spins, first in def2-SVP, from the neutral's structure, from forms that the potential proposed and, with up to 8 atoms, from stretched and bent ones. It's the lowest form that any start reached, even if its bonds changed. Other isomers weren't searched for, and may lie lower. For Nb(NEt2)⁺, a low form with other bonds that the search had passed over was then tried in ωB97M-V. Whatever its spin, such a further form is given only if, with the shared terms, it's over 0.05 eV below the first in ωB97M-V, and below it in another functional too.", "energies": "Differences of single points on those structures, with all electrons and scalar relativity (X2C), in x2c-TZVPPall with diffuse s, p and d functions (on H, x2c-TZVPall with a diffuse s). Each electronic state is the lowest found in ωB97X-D3(BJ), and the other methods start from it. Open shells are unrestricted, and so is a singlet where that was found to lower it. The main method is ωB97M-V, whose VV10 term is added after convergence, and B2GP-PLYP is a double hybrid. Each species has the spin that is lowest in ωB97M-V, unless all three other functionals put another lower. PBE0, and r²SCAN more so, tend to spread a hole or an extra electron too widely, which makes such ions too stable. An anion counts only if it holds its electron, in ωB97M-V and at its own structure, since the energy of one that doesn't depends on the basis.", "CCSD(T)": "On BHandHLYP's determinant of the same state, in x2c-QZVPPall with diffuse s to f functions (on H, x2c-TZVPPall with diffuse s and p). The empty orbitals are cut to the natural ones with fillings over about 10⁻⁴, and MP2 adds the rest. The valence is correlated, with the outer core of groups 1 to 12 and the filled d shell of groups 13 and 14. It isn't extrapolated to a complete basis.", "shared_terms": "Every method's value includes the same spin–orbit shift, from two-component X2C with Boettger's screening, in a split-valence basis, with 30% exact and 70% non-collinear Slater exchange, whose spin part is scaled where a transition metal's spin would otherwise change. In tests that scaling itself lowered a state by up to 0.14 eV (2% of an ionisation energy), and which states had it isn't recorded. The shift can also miss much of a degenerate level's lowering, which matters most in small radicals of heavy metals. Adiabatic values and thresholds are for 0 K, with the same unscaled zero-point energies. Vertical ones have none. An affinity is positive where the anion lies below the neutral.", "neutrals_whose_search_was_refined_in_PBE0-D3(BJ)_in_dft": ["NEt2"]}, "checks_against_measurements": ["On 24 measured vertical ionisation energies of transition metals' compounds (d⁰ and d¹⁰ halides and oxides, metallocenes and two carbonyls), ωB97M-V is off by a mean of 0.22 eV (2.3%), which passes the limit of 5% that was set beforehand, as do its trends. It had no case like this one, so this counts as unchecked.", "On 23 measured adiabatic ionisation energies of transition metals' compounds (small oxides, carbonyls, Cp compounds and three monofluorides), ωB97M-V is off by a mean of 0.22 eV (2.9%), which passes the limit of 5% that was set beforehand, as do its trends. It had no case like this one, so this counts as unchecked.", "On 36 measured adiabatic electron affinities of transition metals' compounds (mostly oxides and carbonyls, with only two halides), ωB97M-V is off by a mean of 0.20 eV (9.8%), which passes the limit of 12% that was set beforehand, as do its trends. It had no case like this one, so this counts as unchecked.", "On 14 measured vertical detachment energies (two thirds of them of metal halides' closed-shell anions), ωB97M-V is off by a mean of 0.13 eV (2.7%), but that is too few to judge. It gave no value for 1 more. Its mean signed error is -2.0%, and its largest is 0.22 eV. Its differences between related molecules are 17% off, and 5 of the 5 that are clearly not zero have the right sign. The other methods' mean errors are PBE0-D3(BJ) 11.1% on 14, r²SCAN-D4 15.0% on 14, B2GP-PLYP-D3(BJ) 5.4% on 14, CCSD(T) 1.2% on 14.", "On 16 measured thresholds of dissociative ionisation (of halomethanes, three hydrides and three carbonyls), ωB97M-V is off by a mean of 0.25 eV (2.1%), which passes the limit of 3% that was set beforehand, as do its trends. It had no case like this one, so this counts as unchecked.", "Vertical affinities and the other thresholds have no check of their own."], "check_of_the_search": "120 of these molecules, of up to 25 atoms, were drawn at random and calculated again from other starts, with twice the search. Of 63 main-group ones, 59 kept their ionisation energies and adiabatic affinity within 0.05 eV (about 0.5% of an ionisation energy), and in 1 a value changed by over 0.2 eV or only one search found the ion. Of 57 with a transition metal, 54 kept their ionisation energies and adiabatic affinity within 0.05 eV (about 0.5% of an ionisation energy), and in none a value changed by over 0.2 eV or only one search found the ion.", "check_in_a_second_code": "Psi4 1.11 repeated ωB97M-V's single points for 56 small molecules drawn at random, from its own first guess and with no search for the electronic state. Of 99 adiabatic ionisation energies and affinities, 88 agree within 0.02 eV (about 0.2% of an ionisation energy, or 1% of an affinity), and 9 differ by over 0.1 eV. In 8 of those Psi4's total energies are the higher, as they would be if it stopped in a higher state. The median difference is 0.3 meV. ", "doubts": ["One determinant may give only part of the spin–orbit lowering of the free Nb⁺, so thresholds that produce it may be too high.", "One determinant may give only part of the spin–orbit lowering of the free Nb⁻, so thresholds that produce it may be too high.", "Some of these results are doubtful; see the notes after them."], "ionisation": {"vertical_ionisation_energy": {"eV": {"ωB97M-V": 5.92, "PBE0-D3(BJ)": 6.07, "r²SCAN-D4": 6.12, "B2GP-PLYP-D3(BJ)": 5.96, "CCSD(T)": 6.08}, "agreement": "They agree on its sign, and span 0.20 eV (3% of ωB97M-V's).", "of_which_eV": {"spin–orbit": -0.01}}, "adiabatic_ionisation_energy": {"the_ion_is": "rearranged", "eV": {"ωB97M-V": 5.56, "PBE0-D3(BJ)": 5.69, "r²SCAN-D4": 5.75, "B2GP-PLYP-D3(BJ)": 5.58, "CCSD(T)": 5.67}, "agreement": "They agree on its sign, and span 0.19 eV (3% of ωB97M-V's).", "of_which_eV": {"zero-point": -0.01, "spin–orbit": 0.0}}, "the_ion's_relaxation_from_the_neutral's_structure_in_ωB97M-V_eV": -0.36, "the_orbital_that_is_emptied_in_ωB97M-V": {"percent_on": {"Nb 5s": 68, "Nb 4d": 26}, "rms_radius_Å": 1.9, "without_that_electron_it_is_a": "quartet"}, "notes": ["Nb(NEt2)⁺ has 2 new Nb–C contacts at a bonding distance (2.71, 2.73 Å).", "A spectrum is unlikely to show the adiabatic value, since that form is so unlike the neutral, and a barrier may lie between them.", "In the search's def2-SVP, the lowest form with the neutral's bonds is a sextet 2.1 eV higher, which may not be a minimum."]}, "attachment": {"vertical_electron_affinity": {"eV": {"ωB97M-V": 0.5, "PBE0-D3(BJ)": 0.29, "r²SCAN-D4": 0.27, "B2GP-PLYP-D3(BJ)": 0.36, "CCSD(T)": 0.6}, "agreement": "They agree on its sign, and span 0.33 eV (66% of ωB97M-V's).", "of_which_eV": {"spin–orbit": 0.0}}, "adiabatic_electron_affinity": {"eV": {"ωB97M-V": 0.6, "PBE0-D3(BJ)": 0.36, "r²SCAN-D4": 0.34, "B2GP-PLYP-D3(BJ)": 0.47, "CCSD(T)": 0.71}, "agreement": "They agree on its sign, and span 0.37 eV (62% of ωB97M-V's).", "of_which_eV": {"zero-point": 0.02, "spin–orbit": 0.0}}, "anion's_vertical_detachment_energy": {"eV": {"ωB97M-V": 0.61, "PBE0-D3(BJ)": 0.38, "r²SCAN-D4": 0.35, "B2GP-PLYP-D3(BJ)": 0.49, "CCSD(T)": 0.72}, "agreement": "They agree on its sign, and span 0.37 eV (61% of ωB97M-V's).", "of_which_eV": {"spin–orbit": 0.0}}, "the_ion's_relaxation_from_the_neutral's_structure_in_ωB97M-V_eV": -0.08, "the_extra_electron's_orbital_in_the_relaxed_anion_in_ωB97M-V": {"percent_on": {"Nb 5s": 86, "beyond the free atoms' filled and partly filled shells": 9}, "rms_radius_Å": 2.9, "without_that_electron_it_is_a": "quintet"}}, "breaking": {"a_threshold_is": "The least energy that an electron has to bring, for two parts at rest in their lowest forms. An ion can appear later than that, since no barrier or rate of breaking is calculated, and attachment happens only at the molecule's resonances, which aren't calculated either. A negative threshold means that the step gives out energy. To break a bond into neutrals or an ion pair, an electron usually has to excite the molecule first, which can take several eV more than the energy given. Only the breaks that are listed were calculated, and another, such as one within a ligand or the loss of H2 or HX, may need less.", "breaks": [{"parts": [{"species": "Nb", "name": "niobium atom", "spins": {"Nb": "sextet", "Nb⁺": "quintet", "Nb⁻": "quintet"}, "in_ωB97M-V_eV": {"adiabatic ionisation energy": 6.59, "adiabatic electron affinity": 0.7}}, {"species": "NEt2", "name": "diethylaminyl radical", "spins": {"NEt2": "doublet", "NEt2⁺": "singlet", "NEt2⁻": "singlet"}, "in_ωB97M-V_eV": {"adiabatic ionisation energy, to NEt2⁺ (rearranged)": 5.09, "adiabatic electron affinity": 0.66}, "notes": ["NEt2⁺ has 1 stretched or broken C–H bond (1.97 Å) and 1 new N–H contact at a bonding distance (1.02 Å).", "In the search's def2-SVP, the lowest form with the neutral's bonds is a triplet 3.6 eV higher, which may not be a minimum."]}], "thresholds": [{"bond dissociation energy at 0 K": "Nb(NEt2) → Nb + NEt2", "eV": {"ωB97M-V": 3.29, "PBE0-D3(BJ)": 3.33, "r²SCAN-D4": 3.29, "B2GP-PLYP-D3(BJ)": 3.56, "CCSD(T)": 3.55}, "agreement": "They agree on its sign, and span 0.27 eV (8% of ωB97M-V's).", "of_which_eV": {"zero-point": -0.09, "spin–orbit": -0.01}}, {"dissociative ionisation": "e⁻ + Nb(NEt2) → Nb⁺ + NEt2 + 2 e⁻", "eV": {"ωB97M-V": 9.87, "PBE0-D3(BJ)": 10.2, "r²SCAN-D4": 10.36, "B2GP-PLYP-D3(BJ)": 10.22, "CCSD(T)": 10.31}, "agreement": "They agree on its sign, and span 0.49 eV (5% of ωB97M-V's).", "of_which_eV": {"zero-point": -0.09, "spin–orbit": -0.02}, "dissociation_energy_of_Nb(NEt2)⁺_into_these_in_ωB97M-V_eV": 4.32}, {"dissociative ionisation": "e⁻ + Nb(NEt2) → Nb + NEt2⁺ (rearranged) + 2 e⁻", "eV": {"ωB97M-V": 8.38, "PBE0-D3(BJ)": 8.49, "r²SCAN-D4": 8.55, "B2GP-PLYP-D3(BJ)": 8.62, "CCSD(T)": 8.66}, "agreement": "They agree on its sign, and span 0.28 eV (3% of ωB97M-V's).", "of_which_eV": {"zero-point": 0.03, "spin–orbit": -0.01}, "dissociation_energy_of_Nb(NEt2)⁺_into_these_in_ωB97M-V_eV": 2.82}, {"dissociative attachment": "e⁻ + Nb(NEt2) → Nb⁻ + NEt2", "eV": {"ωB97M-V": 2.59, "PBE0-D3(BJ)": 2.84, "r²SCAN-D4": 2.82, "B2GP-PLYP-D3(BJ)": 2.88, "CCSD(T)": 2.7}, "agreement": "They agree on its sign, and span 0.29 eV (11% of ωB97M-V's).", "of_which_eV": {"zero-point": -0.09, "spin–orbit": -0.01}, "dissociation_energy_of_Nb(NEt2)⁻_into_these_in_ωB97M-V_eV": 3.19}, {"dissociative attachment": "e⁻ + Nb(NEt2) → Nb + NEt2⁻", "eV": {"ωB97M-V": 2.63, "PBE0-D3(BJ)": 2.75, "r²SCAN-D4": 2.69, "B2GP-PLYP-D3(BJ)": 2.89, "CCSD(T)": 2.82}, "agreement": "They agree on its sign, and span 0.26 eV (10% of ωB97M-V's).", "of_which_eV": {"zero-point": -0.17, "spin–orbit": -0.01}, "dissociation_energy_of_Nb(NEt2)⁻_into_these_in_ωB97M-V_eV": 3.23}, {"ion pair": "e⁻ + Nb(NEt2) → Nb⁻ + NEt2⁺ (rearranged) + e⁻", "eV": {"ωB97M-V": 7.68, "PBE0-D3(BJ)": 8.0, "r²SCAN-D4": 8.08, "B2GP-PLYP-D3(BJ)": 7.94, "CCSD(T)": 7.81}, "agreement": "They agree on its sign, and span 0.40 eV (5% of ωB97M-V's).", "of_which_eV": {"zero-point": 0.03, "spin–orbit": -0.01}}]}], "notes": ["In ωB97M-V the lowest dissociative ionisation here is e⁻ + Nb(NEt2) → Nb + NEt2⁺ (rearranged) + 2 e⁻, at 8.38 eV. It's the lowest in the other methods too.", "Of the thresholds given, the lowest whose ion keeps its own bonds is e⁻ + Nb(NEt2) → Nb⁺ + NEt2 + 2 e⁻, at 9.87 eV.", "In ωB97M-V the lowest dissociative attachment here is e⁻ + Nb(NEt2) → Nb⁻ + NEt2, at 2.59 eV. Another is lower in PBE0-D3(BJ) and r²SCAN-D4."]}, "structures": [{"species": "Nb(NEt2)", "spin": "quintet", "⟨S²⟩_in_ωB97M-V": 6.02, "spins_relaxed": ["singlet", "triplet", "quintet"], "electronic_energies_of_other_low_spins_over_this_one_eV": {"triplet": {"ωB97M-V": 0.4, "PBE0-D3(BJ)": 0.59, "r²SCAN-D4": 0.49, "B2GP-PLYP-D3(BJ)": 0.41, "note": "This is a mixture of spins (⟨S²⟩ is 2.53 in ωB97M-V), so the pure triplet's gap may differ much."}}, "starts_relaxed": {"by the learned potential": 74, "by DFT": 7}, "in_ωB97X-D3(BJ)": {"parts": [{"part": "Nb", "count": 1, "Hirshfeld_charge_e": 0.14, "Hirshfeld_spin": 3.85}, {"part": "NEt2", "count": 1, "distances_Å": {"Nb–N": 1.957}, "Hirshfeld_charge_e": -0.14, "Hirshfeld_spin": 0.15}], "zero_point_energy_eV": 3.774, "atoms_Å": "Nb 0.000 0.000 0.000; C -2.523 2.035 -2.306; C -1.710 2.145 -1.015; N -1.706 0.938 -0.200; C -2.981 0.598 0.407; C -2.854 -0.610 1.327; H -2.165 1.188 -2.913; H -3.594 1.881 -2.102; H -2.428 2.956 -2.904; H -0.659 2.378 -1.273; H -2.074 3.003 -0.415; H -3.362 1.466 0.981; H -3.739 0.383 -0.370; H -3.824 -0.864 1.781; H -2.139 -0.412 2.143; H -2.503 -1.495 0.770"}}, {"species": "Nb(NEt2)⁺", "spin": "quartet", "⟨S²⟩_in_ωB97M-V": 3.78, "spins_relaxed": ["doublet", "quartet", "sextet"], "starts_relaxed": {"by the learned potential": 26, "by DFT": 4}, "in_ωB97X-D3(BJ)": {"parts": [{"part": "Nb", "count": 1, "Hirshfeld_charge_e": 0.69, "Hirshfeld_spin": 2.85}, {"part": "NEt2", "count": 1, "distances_Å": {"Nb–N": 1.89}, "Hirshfeld_charge_e": 0.3, "Hirshfeld_spin": 0.15}], "zero_point_energy_eV": 3.76, "atoms_Å": "Nb 0.000 0.000 0.000; C 0.001 2.418 -1.230; C -1.432 2.374 -0.687; N -1.557 1.069 -0.065; C -2.771 0.523 0.512; C -2.352 -0.818 1.122; H 0.745 2.184 -0.423; H 0.130 1.737 -2.091; H 0.309 3.416 -1.571; H -1.606 3.178 0.047; H -2.160 2.499 -1.507; H -3.181 1.191 1.288; H -3.545 0.385 -0.262; H -3.201 -1.429 1.459; H -1.700 -0.675 2.004; H -1.849 -1.467 0.359"}}, {"species": "Nb(NEt2)⁻", "spin": "quartet", "⟨S²⟩_in_ωB97M-V": 3.84, "spins_relaxed": ["doublet", "quartet", "sextet"], "starts_relaxed": {"by the learned potential": 40, "by DFT": 7}, "in_ωB97X-D3(BJ)": {"parts": [{"part": "Nb", "count": 1, "Hirshfeld_charge_e": -0.58, "Hirshfeld_spin": 2.89}, {"part": "NEt2", "count": 1, "distances_Å": {"Nb–N": 2.004}, "Hirshfeld_charge_e": -0.42, "Hirshfeld_spin": 0.11}], "zero_point_energy_eV": 3.751, "atoms_Å": "Nb 0.000 0.000 0.000; C 1.009 -3.346 -2.140; C 0.082 -2.851 -1.024; N 0.679 -1.881 -0.128; C 1.794 -2.346 0.671; C 1.443 -3.446 1.681; H 0.467 -4.010 -2.837; H 1.867 -3.913 -1.741; H 1.404 -2.488 -2.708; H -0.320 -3.728 -0.473; H -0.796 -2.362 -1.486; H 2.179 -1.470 1.224; H 2.638 -2.695 0.038; H 0.618 -3.110 2.330; H 1.124 -4.376 1.182; H 2.313 -3.690 2.315"}}], "notes_on_the_results": {"doubts": ["ωB97M-V is 0.44 eV from CCSD(T) for e⁻ + Nb(NEt2) → Nb⁺ + NEt2 + 2 e⁻, so the main value is unsure.", "In the reference determinant of B2GP-PLYP-D3(BJ), Nb(NEt2)⁻ is a mixture of spins (⟨S²⟩ is 4.11, against 3.75 for a pure quartet), which makes B2GP-PLYP-D3(BJ) less sure.", "In the reference determinant of B2GP-PLYP-D3(BJ), Nb(NEt2)⁻ at the neutral's structure is a mixture of spins (⟨S²⟩ is 4.16, against 3.75 for a pure quartet), which makes B2GP-PLYP-D3(BJ) less sure."]}, "run_times": ["search over shapes, conformers and spins, with the learned potential OrbMol-v2 (16 atoms): 143 s on 4 vCPUs (AMD EPYC).", "ωB97X-D3(BJ) relaxations of a neutral species, with its vibrations, and its single points in four functionals and with spin–orbit coupling, and its ions at that structure, its Hartree–Fock orbitals and its dipole in small fields, in PySCF (16 atoms): 1,234 s on 8 vCPUs (AMD EPYC).", "CCSD(T) in a quadruple-zeta basis, in PySCF, 6 runs (16 atoms): 2,607 to 7,673 s each on 16 vCPUs (AMD EPYC, Intel Xeon).", "search over the ions' shapes, conformers and spins, with the learned potential OrbMol-v2, 2 runs (15 to 16 atoms): 84 to 168 s each on 4 vCPUs (AMD EPYC).", "ωB97X-D3(BJ) relaxations of a cation, with its vibrations, and its single points in four functionals and with spin–orbit coupling, in PySCF (16 atoms): 1,189 s on 8 vCPUs (AMD EPYC).", "ωB97X-D3(BJ) relaxations of an anion, with its vibrations, and its single points in four functionals and with spin–orbit coupling, in PySCF (16 atoms): 1,433 s on 8 vCPUs (AMD EPYC).", "ωB97X-D3(BJ) relaxations of a cation, with its vibrations, and its single points in four functionals and with spin–orbit coupling, in PySCF, 3 runs (1 to 16 atoms): 37 to 473 s each on 4 vCPUs (AMD EPYC).", "ωB97X-D3(BJ) relaxations of a neutral species, with its vibrations, and its single points in four functionals and with spin–orbit coupling, and its ions at that structure, its Hartree–Fock orbitals and its dipole in small fields, in PySCF, 2 runs (1 to 15 atoms): 92 to 705 s each on 4 vCPUs (AMD EPYC).", "CCSD(T) in a quadruple-zeta basis, in PySCF, 3 runs (1 atoms): 15 to 42 s each on 4 vCPUs (AMD EPYC, Intel Xeon).", "ωB97X-D3(BJ) relaxations of an anion, with its vibrations, and its single points in four functionals and with spin–orbit coupling, in PySCF, 2 runs (1 to 15 atoms): 82 to 432 s each on 4 vCPUs (AMD EPYC).", "CCSD(T) in a quadruple-zeta basis, in PySCF, 6 runs (15 atoms): 184 to 854 s each on 8 vCPUs (AMD EPYC, Intel Xeon)."]}